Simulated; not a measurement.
{"formula": "HfAuAl", "space_group": "F-43m", "property": "lattice thermal conductivity", "of": {"temperature_K": 300}, "method": {"name": "the phonons' Boltzmann equation with three-phonon, four-phonon and isotope scattering, and wave-like tunnelling between branches, on forces from r²SCAN", "program": "The DFT code, phono3py 4.13 and FourPhonon 1.3, with our own scripts for the force constants", "known_error": "In our test of r²SCAN near 300 K on 44 crystals that are bonded in three dimensions, it lay typically 13% above single crystals' measured values and 50% above polycrystals', and one in ten was off by a factor of 2."}, "notes": ["The conductivity is a mean over directions, for the perfect lattice as it is at 0 K, whether or not that survives to this temperature.", "The force constants were fitted to the forces in 78 randomly displaced supercells, with Born charges found by perturbation theory with r²SCAN.", "The strongest bonds set the cubic forces' share, which says little of a loosely held atom.", "The carriers' medians are weighted by the heat that each mode carries, and that of the free path needn't be the product of the other two. These medians follow whichever modes still carry the heat, so more scattering can raise them.", "Branches are counted from the lowest at each wavevector.", "The phonons' mesh has 4,913 wavevectors, and a listed mode's share of the heat is that of all its equivalent wavevectors together. The modes nearest Γ also stand for the longer waves that the mesh misses, so their shares, and those of the lowest frequencies, depend on the mesh.", "The grains' walls are taken to scatter every phonon.", "The crystal is taken as perfectly ordered, and any mixing of its elements on one kind of site, as in a solid solution, would usually lower the conductivity, and greatly if their masses differ widely.", "Wavevectors q are in the reciprocal axes of the conventional cell.", "The values leave out spin–orbit coupling.", "The remaining notes are on the crystal's structure and ground state.", "In an intermetallic compound, boride, carbide or silicide of a transition metal, the gap in r²SCAN can be too wide as well as too narrow."], "caution": "The crystal's structure or ground state is in some doubt; see the notes after the results.", "values": {"conductivity_W_per_m_K": 30, "isotopically_pure_conductivity_W_per_m_K": 30, "conductivity_in_100_nm_grains_W_per_m_K": 11, "frequency_below_which_heat_is_carried_in_100_nm_grains_cm-1": {"50%": 75, "90%": 144}, "percent_of_heat_by_the_lowest_three_branches_in_100_nm_grains": 86, "lattice_thermal_diffusivity_mm2_per_s": 16, "isochoric_heat_capacity_MJ_per_m3_K": 1.91, "heat_carriers": {"median_free_path_nm": 180, "median_speed_km_per_s": 2.1, "median_lifetime_ps": 73, "percent_of_heat_capacity_that_carries_half_the_heat": 2.1}, "frequency_below_which_heat_is_carried_cm-1": {"50%": 59, "90%": 103}, "percent_of_heat_by_frequency_cm-1": {"0 to 20": 5, "20 to 40": 24, "40 to 60": 22, "60 to 80": 24, "80 to 100": 12, "100 to 120": 6, "120 to 140": 1, "over 140": 5}, "percent_of_heat_by_branch": {"1": 31, "2": 23, "3": 41, "4": 3, "5": 1, "6": 1, "7 to 9": 2}, "modes_that_carry_the_most_heat": [{"branch": 3, "at": "q = (2/17, 0, 0)", "equivalent_wavevectors": 6, "frequency_cm-1": 27, "speed_km_per_s": 4.2, "lifetime_ps": 980, "percent_of_heat": 8.0}, {"branch": 3, "at": "q = (1/17, 1/17, 1/17)", "equivalent_wavevectors": 8, "frequency_cm-1": 25, "speed_km_per_s": 4.6, "lifetime_ps": 280, "percent_of_heat": 3.9}, {"branch": 3, "at": "q = (3/17, 1/17, 1/17)", "equivalent_wavevectors": 24, "frequency_cm-1": 46, "speed_km_per_s": 4.2, "lifetime_ps": 100, "percent_of_heat": 2.5}, {"branch": 1, "at": "q = (2/17, 2/17, 0)", "equivalent_wavevectors": 12, "frequency_cm-1": 19, "speed_km_per_s": 2.1, "lifetime_ps": 680, "percent_of_heat": 2.3}, {"branch": 3, "at": "q = (4/17, 2/17, 0)", "equivalent_wavevectors": 24, "frequency_cm-1": 60, "speed_km_per_s": 3.8, "lifetime_ps": 120, "percent_of_heat": 2.2}, {"branch": 3, "at": "q = (3/17, 3/17, 1/17)", "equivalent_wavevectors": 24, "frequency_cm-1": 60, "speed_km_per_s": 3.9, "lifetime_ps": 110, "percent_of_heat": 2.0}, {"branch": 1, "at": "q = (3/17, 3/17, 1/17)", "equivalent_wavevectors": 24, "frequency_cm-1": 29, "speed_km_per_s": 2.1, "lifetime_ps": 330, "percent_of_heat": 1.8}, {"branch": 1, "at": "q = (3/17, 1/17, 1/17)", "equivalent_wavevectors": 24, "frequency_cm-1": 25, "speed_km_per_s": 2.4, "lifetime_ps": 210, "percent_of_heat": 1.7}], "heat_capacity_weighted_anharmonic_linewidth_percent_of_frequency": 0.21, "cubic_forces_at_classical_thermal_displacements_percent_of_harmonic": 14, "four_phonon_percent_of_heat_carrying_phonons_scattering": 9, "tunnelling_percent_of_conductivity": 0}, "structure": {"cell": {"a": 6.25}, "sites": [["Hf", "4a", 0, 0, 0], ["Au", "4c", 0.25, 0.25, 0.25], ["Al", "4b", 0.5, 0.5, 0.5]], "relaxed_in": "r²SCAN", "starting_structure": "a calculated one from the Alexandria database"}, "ground_state": {"method": "r²SCAN", "program": "dft", "energy_above_hull_meV_per_atom": 26, "magnetic_order": "none"}, "notes_on_the_results": {"notes": ["The conductivity would be 12% higher without four-phonon scattering, and 2% lower in the relaxation-time approximation.", "Our own correction for the longest sound waves, which phono3py's mesh samples poorly, gives 8% of the conductivity.", "By the fitted force constants, the lowest optical mode at Γ is 163 cm⁻¹, with 53% of its kinetic energy on Hf and 47% on Au; and the lowest mode of the waves that double the cell, at L, is 73 cm⁻¹, moving the atoms mostly across the wavevector, with 59% of its kinetic energy on Au and 39% on Hf. A mode can be low because its atoms are heavy, so these shares needn't show which atom is held most loosely.", "A separate calculation of its harmonic spectrum, by frozen waves, found no imaginary mode at its own wavevectors.", "The remaining notes are on the crystal's structure and ground state.", "The crystal lies 26 meV per atom above another structure of this formula, one from our own calculations in space group P-62m."]}, "run_times": {"this_property": ["Drawing of randomly displaced supercells: 1 s on 4 vCPUs (AMD EPYC).", "r²SCAN single point, 74 runs: from 10 s (18 atoms, 18 k-points) to 55 s (30 atoms, 12 k-points) on 4 vCPUs, summing to 22 min.", "r²SCAN single point, 8 runs (30 atoms): from 8 s (16 k-points) to 37 s (36 k-points) on 16 vCPUs, summing to 2.6 min.", "r²SCAN DFPT permittivity and Born charges with their ground state (3 atoms, 7×7×7 k-mesh, 10×10×10 k-mesh for the density and further k-points of its own for the field's response): 14 s on 4 vCPUs (AMD EPYC).", "phono3py and FourPhonon, phonon Boltzmann transport with three-phonon scattering and randomly sampled four-phonon processes, after a fit of force constants to given forces (3 atoms, 4,913 three-phonon q-points): 69 s on 16 vCPUs (Intel Xeon).", "Together these used 2.5 vCPU-hours."]}}